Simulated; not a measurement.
{"formula": "Fe2Co13", "space_group": "P-1", "property": "plasma frequency and Fermi velocity", "method": {"name": "r²SCAN", "program": "The DFT code and BoltzTraP2 26.3.1", "known_error": "In our tests on 28 metals, its plasma frequencies missed the measured ones by 13% in the median and were mostly too high, most of all in the magnets Fe and FeSn, at 1.7 and 2.6 times the measured."}, "notes": ["BoltzTraP2 interpolated the bands from 15290 irreducible k-points. The sums over the Fermi surface are at 300 K, without spin–orbit coupling. The plasma frequency is Drude's, unscreened. All electrons are taken to have one mean free path λ, which isn't calculated. Correlations that make electrons heavier are left out.", "These are the figures of the magnetic order that is given, and can change much with that order.", "The remaining notes are on the crystal's structure and ground state.", "r²SCAN puts the magnetic metals Cr, Fe and Co too low in energy beside many of their compounds, so one that has been made can seem unstable, most of all where that element is among its competing phases.", "r²SCAN can give a metal moments that are too large, or that the real one lacks, and can choose the wrong order."], "structure": {"cell": {"a": 4.302, "b": 5.57, "c": 7.488, "alpha": 102.77, "beta": 106.33, "gamma": 97.58}, "sites": [["Fe", "2i", 0.4003, 0.7958, 0.5344], ["Co", "1a", 0, 0, 0], ["Co", "2i", 0.0092, 0.0028, 0.6702], ["Co", "2i", 0.1895, 0.3967, 0.2624], ["Co", "2i", 0.2018, 0.401, 0.9335], ["Co", "2i", 0.2051, 0.4005, 0.6035], ["Co", "2i", 0.3947, 0.7973, 0.1952], ["Co", "2i", 0.4043, 0.8002, 0.8699]], "relaxed_in": "r²SCAN", "starting_structure": "a calculated one from the Alexandria database"}, "values": {"plasma_frequency_eV": 6.53, "rms_fermi_velocity_1e5_m_per_s": 5.19, "resistivity_times_mean_free_path_1e-16_ohm_m2": 8.31, "lowest_plasma_frequency_eV": 6.48, "highest_plasma_frequency_eV": 6.56, "resistivity_times_mean_free_path_along_best_axis_1e-16_ohm_m2": 8.1, "resistivity_times_mean_free_path_along_worst_axis_1e-16_ohm_m2": 8.52, "spin_polarisation_of_current_percent": 68}, "ground_state": {"method": "r²SCAN", "program": "dft", "energy_above_hull_meV_per_atom": 54, "magnetic_order": "ferromagnetic"}, "notes_on_the_results": {"notes": ["The plasma frequency is 6.56 eV at 13° from [1−10], 6.55 at 7° from c and 6.48 at 29° from [110], with a root mean square of 6.53.", "The resistivity times λ is 8.10 × 10⁻¹⁶ Ω m² at 27° from [1−11], 8.32 at 13° from [011] and 8.52 at 20° from [110], with a harmonic mean of 8.31.", "The mean plasma frequency is 5.98 eV for the majority spin and 2.63 eV for the minority spin, which add in squares. In these sums the two spins have 0.13 and 0.54 states per eV and atom, with root-mean-square velocities of 10.8 and 2.32 × 10⁵ m/s. With one relaxation time, the current's spin polarisation is 68%, in favour of the majority spin."]}, "run_times": {"this_property": ["r²SCAN single point with band energies, 101 runs (15 atoms, 576 k-points, spin-polarised): from 56 s (bands at 246 k-points) to 1.9 min (bands at 255 k-points) on 16 vCPUs (AMD EPYC), summing to 2.5 h.", "BoltzTraP2, band interpolation and Boltzmann transport, 3 runs (15 atoms, 21 bands): from 34 s (246 irreducible k-points) to 58 s (1,772 irreducible k-points) on 4 vCPUs (AMD EPYC), summing to 2.2 min.", "BoltzTraP2, band interpolation and Boltzmann transport, 2 runs (15 atoms, 21 bands): 2.4 min (5,402 irreducible k-points) and 8.3 min (15,290 irreducible k-points) on 32 vCPUs.", "Together these used 46 vCPU-hours."]}}